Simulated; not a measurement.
{"formula": "YInTe2", "space_group": "Amm2", "property": "effective masses", "method": {"name": "r²SCAN+rVV10 without spin–orbit coupling or phonons, as the bare bands' conductivity masses, averaged over each edge's carriers at 300 K", "program": "The DFT code and BoltzTraP2 26.3.1"}, "notes": ["A carrier's mass is the harmonic mean over directions.", "The distance to the next band is the least at one k-point, among the states within 0.1 eV of the edge.", "Spin–orbit coupling on its heavy atoms can change the masses markedly.", "Coordinates of k are in the reciprocal axes of the conventional cell.", "The remaining notes are on the crystal's structure and ground state.", "The ground state's two gaps alone don't show whether spin–orbit coupling has inverted the bands."], "caution": "Some of these results are doubtful; see the notes after them.", "values": {"electron_mass_mₑ": 0.083, "electron_masses_by_direction_mₑ": {"along a": 0.031, "along b": 0.27, "along c": 2.4}, "electron_density_of_states_mass_mₑ": 0.51, "effective_density_of_conduction_states_at_300_K_per_cm3": 9.1e+18, "conduction_bottom_at": "zone-boundary point k = (0, 0.5, 0.5)", "distance_to_the_next_conduction_band_eV": 0.75, "hole_mass_mₑ": 0.14, "hole_masses_by_direction_mₑ": {"along b": 0.096, "along a": 0.096, "along c": 3.5}, "hole_density_of_states_mass_mₑ": 0.51, "effective_density_of_valence_states_at_300_K_per_cm3": 9.1e+18, "valence_top_at": "near k = (0.5, 0, 0.33)", "distance_to_the_next_valence_band_eV": 1.6}, "structure": {"cell": {"a": 4.494, "b": 4.295, "c": 11.829}, "sites": [["Y", "2a", 0, 0, 0], ["In", "2b", 0.5, 0, 0.19], ["Te", "2a", 0, 0, 0.7074], ["Te", "2b", 0.5, 0, 0.4301]], "relaxed_in": "r²SCAN+rVV10", "starting_structure": "a calculated one from the Alexandria database"}, "ground_state": {"method": "r²SCAN+rVV10", "program": "dft", "energy_above_hull_meV_per_atom": 38, "magnetic_order": "none"}, "notes_on_the_results": {"notes": ["Spin–orbit coupling may invert these bands, which would make these masses false.", "The gap of these bands, 0.14 eV, is well under HSE06's with spin–orbit coupling, 0.24, so a light band's mass is probably too light.", "The interpolation failed our checks on a uniform k-mesh of 480 points, so these masses are from one of 1,200, with any finer points near the band edges.", "The remaining notes are on the crystal's structure and ground state.", "Another structure of this formula, one built by analogy with a form of TlYTe₂, in space group R-3m, lies 19 meV per atom below the crystal.", "In r²SCAN+rVV10, a gap as narrow as this crystal's is often half the real one, or less."], "on_the_method": {"known_error": "These bands' gap is far from HSE06's, which our tests don't cover, and a light band's mass can then be off by a factor of two or more."}}, "run_times": {"this_property": ["r²SCAN+rVV10 single point with band energies, 6 runs (4 atoms, 200 k-points): from 11 s (bands at 1 k-point) to 27 s (bands at 254 k-points) on 4 vCPUs (Intel Xeon), summing to 1.9 min.", "r²SCAN+rVV10 single point with band energies, 7 runs (4 atoms, 200 k-points): from 4 s (bands at 320 k-points) to 14 s (bands at 743 k-points) on 16 vCPUs, summing to 56 s.", "BoltzTraP2, band interpolation and Boltzmann transport (4 atoms, 2 bands, 590 irreducible k-points): 6 s on 4 vCPUs (Intel Xeon).", "BoltzTraP2, band interpolation and Boltzmann transport (4 atoms, 2 bands, 1,901 irreducible k-points): 3.0 min on 32 vCPUs (AMD EPYC).", "Together these used 2.0 vCPU-hours."]}}